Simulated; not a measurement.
{"material": "amorphous Mg₃₆Al₃₅Hf₂₉ oxide", "nominal_atomic_percent": {"Al": 14.2, "Hf": 11.76, "Mg": 14.6, "O": 59.43}, "how_its_cells_were_made": "The learned potential PET-MAD-S 1.6 cooled 6 melts of about 99 atoms (starting temperature 4000 to 4400 K) at 88 to 97 K/ps, with its pressure corrected to DFT's, to 45% of their starting temperature, and then to 300 K in a few ps. VASP, in r²SCAN+rVV10 without spin, then relaxed each glass's atoms and volume at 0 K. Springs kept the hot anions from pairing. So fast a quench leaves more disorder than a real glass has, and the composition may really crystallise or unmix.", "cell": "Number 5 of 6. One cell's values scatter about the glass's.", "atoms_in_the_cell": {"Al": 14, "Hf": 11, "Mg": 14, "O": 57}, "structure": {"method": "A learned potential's quench, last relaxed in r²SCAN+rVV10 by our DFT code.", "cubic_cell_side_angstrom": 10.416, "positions_angstrom": {"Al": [[9.92, 7.17, 7.17], [2.47, 3.47, 9.93], [7.32, 5.75, 0.59], [4.97, 6.37, 3.77], [3.09, 0.93, 8.49], [9.71, 5.88, 2.77], [9.69, 9.97, 5.79], [10.19, 1.94, 9.96], [9.98, 0.03, 2.73], [7.57, 0.5, 4.45], [7.82, 5.47, 7.78], [1.11, 8.18, 4.4], [5.25, 2.0, 4.06], [2.6, 9.14, 0.3]], "Hf": [[0.78, 3.76, 7.15], [2.45, 0.62, 5.41], [4.41, 9.36, 3.22], [2.14, 6.55, 9.45], [5.21, 7.26, 8.89], [2.95, 4.14, 4.65], [5.1, 1.0, 0.69], [9.73, 7.84, 0.38], [2.34, 6.05, 2.09], [8.09, 4.37, 4.81], [7.63, 2.56, 1.95]], "Mg": [[7.94, 0.13, 9.59], [9.87, 4.61, 9.67], [7.6, 8.93, 7.16], [4.79, 4.04, 1.4], [2.66, 6.77, 6.28], [8.41, 2.22, 7.1], [0.26, 3.45, 1.85], [10.36, 2.36, 4.47], [7.5, 7.38, 4.8], [0.48, 9.79, 8.33], [6.83, 8.25, 1.48], [2.36, 1.61, 1.98], [5.48, 4.8, 6.27], [5.53, 0.21, 7.52]], "O": [[8.95, 6.15, 4.31], [9.84, 0.32, 9.63], [5.51, 2.27, 2.3], [1.94, 4.99, 6.13], [5.77, 0.31, 4.46], [0.56, 1.49, 2.83], [4.63, 3.2, 5.25], [8.23, 5.57, 9.55], [5.98, 5.66, 7.99], [8.99, 1.15, 5.41], [3.43, 6.62, 7.99], [3.63, 7.47, 2.78], [9.84, 2.82, 8.46], [3.52, 1.25, 3.7], [9.17, 2.92, 0.62], [7.41, 0.58, 7.72], [2.44, 2.55, 8.35], [7.12, 2.57, 4.15], [0.19, 5.49, 1.16], [1.37, 4.69, 9.04], [9.73, 3.58, 5.78], [2.12, 10.14, 9.32], [3.7, 0.51, 6.86], [6.0, 6.83, 0.34], [8.32, 0.64, 2.8], [8.07, 6.98, 6.83], [0.86, 0.21, 6.52], [9.82, 5.39, 7.58], [7.0, 1.4, 0.35], [9.52, 8.98, 7.26], [6.42, 5.55, 4.62], [1.24, 2.52, 0.4], [1.73, 2.55, 5.41], [8.42, 6.76, 1.69], [5.79, 8.72, 7.78], [7.97, 9.3, 5.19], [10.24, 9.26, 1.54], [1.75, 4.18, 2.99], [3.18, 10.23, 1.53], [5.95, 7.9, 3.55], [4.01, 5.98, 5.22], [4.11, 5.01, 2.92], [9.17, 3.93, 3.04], [5.63, 9.73, 1.66], [4.69, 0.73, 9.21], [7.4, 4.0, 6.75], [3.73, 2.61, 0.53], [3.69, 8.01, 9.98], [0.02, 9.54, 4.2], [3.08, 5.14, 0.34], [2.67, 9.13, 4.55], [0.89, 7.54, 6.03], [0.85, 6.86, 3.27], [1.63, 7.65, 0.74], [8.04, 8.68, 10.25], [6.75, 4.32, 1.36], [0.35, 7.53, 8.92]]}}, "density": {"method": "The volume that VASP's r²SCAN+rVV10 gave after the learned potential's quench.", "known_error": "It was 4% from the measured density (root mean square) in 45 oxide glasses and dense films.", "g_per_cm3": 5.28}, "thermal_conductivity": {"method": "Calculated by the harmonic theory of Allen and Feldman, in r²SCAN+rVV10 without spin, by our plane-wave PAW DFT code. That relaxed the cell's atoms again at its volume, to 0.003 eV/Å, and found its force constants by perturbation theory, at 500 eV and Γ. They were interpolated to 4×4×4 wavevectors, with the long-ranged forces of the Born charges. A mode's diffusivity sums its couplings to the others by the heat flux, and we gave that sum's delta function a Gaussian's standard deviation of 1.4 meV, which is four spacings of the lower half of the modes. The modes have Bose–Einstein statistics, and the structure is frozen at every temperature. Anharmonicity, the long free paths of sound waves, any electrons' heat and a film's interfaces are left out.", "known_error": "It usually reads low, and it failed its check on films. For about 55 bulk oxide glasses at room temperature, it gave a median 0.8 of the measured value, and 0.65 to 1.1 for eight in ten. About a quarter of those were measured as diffusivities, which we multiplied by our own heat capacities. For 19 oxide and nitride films the median was 0.8 too, but that range was 0.5 to 1.6, and it predicted the changes between one laboratory's films no better than assuming none. In–Zn and In–Ga–Zn oxides read 0.45 to 0.75, and no oxide of Hf or Zr could be checked. Other temperatures are nearly unchecked, and the cold values can be much lower still, as Si₃N₄'s was at 100 K.", "at_300_k_w_per_m_k": 0.981, "along_x_y_and_z_at_300_k_w_per_m_k": [1.07, 0.909, 0.959], "by_temperature_w_per_m_k": {"100 K": 0.408, "150 K": 0.62, "200 K": 0.78, "250 K": 0.897, "300 K": 0.981, "400 K": 1.09, "500 K": 1.15, "600 K": 1.18}}, "dielectric_response": {"method": "Perturbation theory in r²SCAN+rVV10 by our DFT code, on a shifted 2×2×2 mesh, with the ions' part from the harmonic modes at Γ. One soft mode can dominate that part in a cell.", "known_error": "These weren't themselves checked against measurements. In 356 oxide cells both constants were a median 2% above those of a method in VASP, whose static constant erred by about 25% against measured oxides. That one was 1.6 to 1.8 times too high for five of nine films with much La or Zr, and only 0.4 to 0.6 of the four highest measured constants, those of Nb₂O₅, SrTa₂O₆, LaLuO₃ and a bismuth borate.", "electronic_dielectric_constant": 3.26, "static_dielectric_constant": 12.5, "mean_born_charges_e": {"Al": 2.8, "Hf": 4.45, "Mg": 2.04, "O": -2.05}}, "run_times": ["r²SCAN+rVV10 relaxation, perturbation theory with a field and Allen–Feldman sums in our DFT code (96 atoms): 523 s on 16 vCPUs (AMD EPYC)."]}